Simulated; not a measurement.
{"formula": "Ti2AuO", "space_group": "Cmcm", "property": "magnetic moments under pressure", "method": {"name": "r²SCAN, from cells of slightly less and more volume with the shape and atoms relaxed, at 0 K", "program": "dft", "known_error": "In our tests of r²SCAN on three strongly magnetic metals, the net moment's fall with pressure was within 12% of the measured one in two of them, but three times too small in YFe₂, and in 29 crystals whose d ln m/d ln V was 1 or more, another meta-GGA found no magnetic order in half, and typically differed by a factor of two in the rest."}, "notes": ["The values leave out spin–orbit coupling."], "caution": "Some of these results are doubtful; see the notes after them.", "structure": {"cell": {"a": 2.973, "b": 16.986, "c": 4.213}, "sites": [["Ti", "4c", 0, 0.1117, 0.25], ["Ti", "4c", 0, 0.2924, 0.25], ["Au", "4c", 0, 0.4504, 0.25], ["O", "4c", 0, 0.7019, 0.25]], "relaxed_in": "r²SCAN", "starting_structure": "a calculated one from the Open Quantum Materials Database"}, "values": {"log_moment_slope_with_log_volume": 5.88, "hydrostatic_bulk_modulus_GPa": 175}, "ground_state": {"method": "r²SCAN", "program": "dft", "energy_above_hull_meV_per_atom": 119, "magnetic_order": "antiferromagnetic", "kind_of_order_is_decided_in_this_method": false}, "notes_on_the_results": {"notes": ["With 2% less and more volume (steps of 0.02 in ln V), and the shape and atoms relaxed, in the same magnetic order, the pressure changes by +3.71 and −3.28 GPa, which is a bulk modulus of 175 GPa. Each 1% of volume changes a by 0.38%, b by 0.49% and c by 0.14%.", "The integral of the spin density's size, which is 0.20 μB per atom, changes by −10.71% when squeezed and by +12.83% when stretched, so d ln m/d ln V is 5.88.", "Its elastic constants didn't settle whether the structure is mechanically stable, and these results are for it with its symmetry kept.", "The remaining notes are on the crystal's structure and ground state.", "The magnetic order is undecided, since the lowest states are too close to rank with confidence. DFT often gives a metal weak moments that the real one lacks, so this one's may not be real."]}, "run_times": {"this_property": ["r²SCAN relaxation in a fixed cell, 8 runs (16 atoms, 432 k-points, spin-polarised): from 36 s (4 steps) to 2.6 min (5 steps) on 16 vCPUs, summing to 12 min."]}}